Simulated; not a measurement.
{"formula": "SrNdH5", "space_group": "I4_1md", "property": "effective masses", "method": {"name": "r²SCAN without spin–orbit coupling or phonons, as the bare bands' conductivity masses, averaged over each edge's carriers at 300 K", "program": "Our DFT code and BoltzTraP2 26.3.1", "known_error": "We have no test with 4f electrons in the core, and in our tests against HSE06 with spin–orbit coupling, r²SCAN's mean masses were 8% off for the electrons of 12 semiconductors and 13% off for the holes of nine, which were mostly too light."}, "notes": ["A carrier's mass is the harmonic mean over directions.", "The distance to the next band is the least at one k-point, among the states within 0.1 eV of the edge.", "Real 4f levels, which are left out, can lie within the gap, and then take the place of a band edge.", "The remaining notes are on the crystal's structure and ground state.", "Nd is calculated as trivalent, with its 4f electrons held in the core, so their moment and levels are left out. Its PAW file is pslibrary's, regenerated with an added f projector that was set by agreement with VASP.", "The gap in r²SCAN is typically 20 to 30% too narrow, by our tests."], "structure": {"cell": {"a": 5.671, "c": 10.839}, "sites": [["Sr", "4a", 0, 0, 0], ["Nd", "4a", 0, 0, 0.469], ["H", "4a", 0, 0, 0.245], ["H", "16c", 0.2188, 0.2718, 0.8636]], "relaxed_in": "r²SCAN", "starting_structure": "a calculated one, made by putting other elements into a structure from the Materials Project or the Crystallography Open Database and relaxing it with the learned potential PET-OMat"}, "values": {"electron_mass_mₑ": 0.79, "electron_masses_by_direction_mₑ": {"in the ab plane": 0.76, "along c": 0.86}, "electron_density_of_states_mass_mₑ": 0.78, "effective_density_of_conduction_states_at_300_K_per_cm3": 1.7e+19, "conduction_bottom_at": "Γ", "distance_to_the_next_conduction_band_eV": 2.12, "hole_mass_mₑ": 0.31, "hole_masses_by_direction_mₑ": {"in the ab plane": 0.34, "along c": 0.26}, "hole_density_of_states_mass_mₑ": 0.3, "effective_density_of_valence_states_at_300_K_per_cm3": 4.1e+18, "valence_top_at": "Γ", "distance_to_the_next_valence_band_eV": 1.43}, "ground_state": {"method": "r²SCAN", "program": "our DFT code", "energy_above_hull_meV_per_atom": 13, "magnetic_order_without_4f_moments": "none"}, "run_times": {"this_property": ["Our DFT code, r²SCAN single point with band energies, 3 runs (14 atoms, 75 k-points): from 17 s (bands at 39 k-points) to 22 s (bands at 50 k-points) on 4 vCPUs (Intel Xeon), summing to 58 s.", "Our DFT code, r²SCAN single point with band energies, 3 runs (14 atoms, 75 k-points): from 10 s (bands at 93 k-points) to 28 s (bands at 320 k-points) on 16 vCPUs (Intel Xeon), summing to 52 s.", "BoltzTraP2, band interpolation and Boltzmann transport (14 atoms, 2 bands, 192 irreducible k-points): 6 s on 4 vCPUs (AMD EPYC).", "Together these used 18 vCPU-minutes."]}}